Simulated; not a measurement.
{"formula": "SnN2F4", "space_group": "P-1", "property": "effective masses", "method": {"name": "r²SCAN+rVV10 without spin–orbit coupling or phonons, as the bare bands' conductivity masses, averaged over each edge's carriers at 300 K", "program": "The DFT code and BoltzTraP2 26.3.1", "known_error": "We have no test on bands as narrow as its holes', whose masses depend strongly on the functional, and whose real carriers often hop as small polarons, while in our tests the electrons' masses of 12 semiconductors were 8% off HSE06's."}, "notes": ["A carrier's mass is the harmonic mean over directions.", "The distance to the next band is the least at one k-point, among the states within 0.1 eV of the edge.", "Values are capped at 50 mₑ. A heavier mass is only rough, and the interpolation's noise can make it far too light.", "Coordinates of k are in the reciprocal axes of the conventional cell.", "The remaining notes are on the crystal's structure and ground state.", "The gap of a halide in r²SCAN+rVV10 is typically 25 to 35% too narrow, by our tests."], "structure": {"cell": {"a": 3.299, "b": 4.39, "c": 7.619, "alpha": 82.94, "beta": 88.68, "gamma": 89.61}, "sites": [["Sn", "1a", 0, 0, 0], ["N", "2i", 0.449, 0.6195, 0.494], ["F", "2i", 0.0066, 0.3712, 0.8455], ["F", "2i", 0.4919, 0.1358, 0.1343]], "relaxed_in": "r²SCAN+rVV10", "starting_structure": "a calculated one from the Alexandria database"}, "values": {"electron_mass_mₑ": 1.0, "electron_masses_by_direction_mₑ": {"along a": 0.6, "along b": 0.78, "normal to the ab plane": "over 50"}, "electron_density_of_states_mass_mₑ": 1.9, "effective_density_of_conduction_states_at_300_K_per_cm3": 6.6e+19, "conduction_bottom_at": "Γ", "distance_to_the_next_conduction_band_eV": 3.51, "hole_mass_mₑ": 6.2, "hole_masses_by_direction_mₑ": {"along b": 2.4, "at 9° from a": 16, "at 9° from the normal to the ab plane": "over 50"}, "hole_density_of_states_mass_mₑ": 9.9, "effective_density_of_valence_states_at_300_K_per_cm3": 7.8e+20, "valence_top_at": "zone-boundary point k = (0.5, 0.5, 0)", "distance_to_the_next_valence_band_eV": 0.26}, "ground_state": {"method": "r²SCAN+rVV10", "program": "dft", "energy_above_hull_meV_per_atom": 73, "magnetic_order": "none"}, "notes_on_the_results": {"notes": ["Electrons, whose edge lies at Γ: 0.60 mₑ along a, 0.78 along b and 62 normal to the ab plane, with a harmonic mean of 1.01. Their density-of-states mass, with all bands and valleys, is 1.90 mₑ. At the edge's own wavevector, the next band lies 3.59 eV higher. Among the states within 0.1 eV of the edge, that vertical distance falls to about 3.51 eV.", "Holes, whose edge lies at the zone-boundary point k = (0.5, 0.5, 0): 2.44 mₑ along b, 16.4 at 9° from a and 66 at 9° from the normal to the ab plane, with a harmonic mean of 6.17. Their density-of-states mass, with all bands and valleys, is 9.88 mₑ. At the edge's own wavevector, the next band lies 0.42 eV lower. Among the states within 0.1 eV of the edge, that vertical distance falls to about 0.26 eV."]}, "run_times": {"this_property": ["r²SCAN+rVV10 single point with band energies, 5 runs (7 atoms, 96 k-points): from 6 s (bands at 261 k-points) to 9 s (bands at 310 k-points) on 16 vCPUs (AMD EPYC), summing to 38 s.", "BoltzTraP2, band interpolation and Boltzmann transport (7 atoms, 4 bands, 784 irreducible k-points): 19 s on 4 vCPUs (Intel Xeon).", "Together these used 11 vCPU-minutes."]}}